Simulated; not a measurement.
{"formula": "GdMnFeSi2", "space_group": "I-4m2", "property": "relaxed structure and formation energy", "method": {"name": "r²SCAN", "program": "dft", "known_error": "On magnetic metals in our tests, it missed measured formation enthalpies by 0.08 eV per atom and volumes by 2% on average. Its competing phases and elements may have used any of our builds. Put on one zero, their energies agreed within 0.13 meV per atom in nine of ten, but about one magnetic run in fifty ended in another state."}, "notes": ["A learned potential took the relaxation's first steps, and DFT finished it. No distortion of lower symmetry was looked for, except any that an order of spins or orbitals brings, so the crystal may be unstable against one.", "The hull is built from a list of measured and predicted phases of these elements, in the same method. Most of those were relaxed by a learned potential and then loosely by DFT, which in a few left the potential's cell as it was.", "In our tests the cohesive energies of 22 transition metals missed by 0.4 eV per atom on average, and a compound carries its elements' errors in proportion.", "The states at the Fermi level are averaged over about 0.1 eV.", "Our list of phases has no other structure of this formula, so none was compared.", "r²SCAN puts the magnetic metals Cr, Fe and Co too low in energy beside many of their compounds, so one that has been made can seem unstable, most of all where that element is among its competing phases. In our tests, the formation energies of CoSb, Co₂P, Zr₂Co, HfCo₂, FeGe, FeSi and Cr₃Si lay about 0.1 to 0.2 eV per atom above measured ones, but those of Pt's alloys with Cr or Fe (CrPt₃, FePt, FePt₃ and Fe₃Pt) lay about as far below.", "r²SCAN can give a metal moments that are too large, or that the real one lacks, and can choose the wrong order."], "caution": "Some of these results are doubtful; see the notes after them.", "values": {"formation_energy_eV_per_atom": -0.578, "energy_above_hull_meV_per_atom": 1, "cohesive_energy_eV_per_atom": 4.83, "band_gap_eV": 0.0, "states_at_fermi_level_per_eV_per_atom": 0.21, "unenhanced_sommerfeld_coefficient_mJ_per_K2_per_mol_of_atoms": 0.49, "density_g_per_cm3": 6.66, "volume_Å3_per_atom": 16.16, "magnetic_order": "antiferromagnetic", "kind_of_order_is_decided_in_this_method": true, "net_moment_μB_per_formula_unit": 0.0, "dimensions_of_bonding": 3, "is_polar": false, "nearest_neighbours_Å": {"Fe–Si": 2.41, "Mn–Si": 2.41, "Gd–Si": 3.04}, "neighbours": {"Gd": "8 Si at 3.04 Å, 4 Mn at 3.26 Å and 4 Fe at 3.26 Å", "Mn": "4 Si at 2.41 Å, 4 Fe at 2.79 Å and 4 Gd at 3.26 Å", "Fe": "4 Si at 2.41 Å, 4 Mn at 2.79 Å and 4 Gd at 3.26 Å", "Si": "2 Mn at 2.41 Å, 2 Fe at 2.41 Å, 1 Si at 2.43 Å and 4 Gd at 3.04 Å"}, "shortest_distances_of_other_pairs_Å": {"Gd–Gd": 3.94, "Mn–Mn": 3.94, "Fe–Fe": 3.94}, "lowest_mixture_of_other_formulas": [{"formula": "Gd2Mn3FeSi4", "space_group": "P-4m2", "share_of_atoms": 0.667, "formation_energy_eV_per_atom": -0.595, "structure_is_by_analogy": true}, {"formula": "GdFe2Si2", "space_group": "I4/mmm", "share_of_atoms": 0.333, "formation_energy_eV_per_atom": -0.546, "structure_is_from": "the Materials Project"}], "energy_above_that_mixture_meV_per_atom": 1}, "structure": {"cell": {"a": 3.941, "c": 10.405}, "sites": [["Gd", "2a", 0, 0, 0], ["Mn", "2c", 0, 0.5, 0.25], ["Fe", "2d", 0, 0.5, 0.75], ["Si", "4e", 0, 0, 0.383]], "relaxed_in": "r²SCAN", "before_relaxation": {"source": "a calculated one from the Open Quantum Materials Database", "space_group": "I-4m2", "cell": {"a": 3.911, "c": 10.045}, "sites": [["Gd", "2a", 0, 0, 0], ["Mn", "2c", 0, 0.5, 0.25], ["Fe", "2d", 0, 0.5, 0.75], ["Si", "4e", 0, 0, 0.376]]}}, "notes_on_the_results": {"notes": ["The formation energy is relative to ferromagnetic hcp Gd, antiferromagnetic δ-Mn (lower in r²SCAN than its usual form), ferromagnetic bcc Fe and diamond Si.", "In its magnetic order, a distortion strains the crystal by up to 1.1% and shifts atoms by up to 0.05 Å, which is averaged out in the structure that is given.", "It has no gap, as the valence and conduction bands overlap, by at least 0.36 eV."]}, "run_times": {"relaxation_and_ground_state": ["The learned potential PET-OMat, first guess at the structure, which DFT may not use (5 atoms): 8 s on 4 vCPUs (AMD EPYC).", "r²SCAN single point, 28 runs (spin-polarised): from 10 s to 51 s (both of those: 5 atoms, 400 k-points, light settings) on 4 vCPUs (Intel Xeon), summing to 10 min.", "r²SCAN single point, 17 runs (spin-polarised): from 9 s (10 atoms, 200 k-points, light settings) to 59 s (10 atoms, 288 k-points, light settings) on 16 vCPUs (Intel Xeon), summing to 6.3 min.", "r²SCAN relaxation (5 atoms, 512 k-points, spin-polarised, 6 steps): 4.2 min on 4 vCPUs (Intel Xeon).", "r²SCAN single point (5 atoms, 400 k-points, spin-polarised, light settings): 40 s on 4 vCPUs (Intel Xeon).", "r²SCAN relaxation, 4 runs (spin-polarised): from 35 s (10 atoms, 240 k-points, 6 steps) to 62 s (20 atoms, 120 k-points, 7 steps) on 16 vCPUs (Intel Xeon), summing to 3.2 min.", "r²SCAN relaxation, 6 runs (5 atoms, spin-polarised): from 21 s (512 k-points, 4 steps) to 62 s (400 k-points, 10 steps) on 4 vCPUs (Intel Xeon), summing to 4.0 min.", "r²SCAN single point with band energies, 3 runs (10 atoms, 588 k-points, spin-polarised): from 34 s (bands at 23 k-points) to 83 s (bands at 30 k-points) on 16 vCPUs (Intel Xeon), summing to 2.8 min.", "Together these used 4.5 vCPU-hours."]}}